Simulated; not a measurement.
{"formula": "Pb2ZrTiO6", "space_group": "P4mm", "property": "point defect", "of": {"defect": "Zr on Ti's site"}, "method": {"name": "r²SCAN supercell at one k-point, searched from several starting structures in PBEsol, corrected for its size, and set against HSE06's band edges", "program": "VASP 6.6.1, with our DFT code for the band edges and the permittivity, and pydefect 0.10.1 for the correction", "known_error": "This sort of defect wasn't checked systematically, but donors' levels deeper than 0.1 eV were 0.4 eV from measured ones on average, and anion vacancies' 0.6 eV; formation energies were 0.5 eV off for Schottky and Frenkel pairs, nearly all in halides, and a like calculation of neutral oxygen vacancies was 0.8 eV off."}, "notes": ["Charges from +2 to −2 were calculated, in a supercell of 80 atoms whose images lie 11.3 Å apart. There, at one mean-value k-point, away from Γ, VASP relaxed 15 defect structures with PBEsol, and then, with r²SCAN, the best at each charge that the defect held. A relaxation stops, often at its first step in the second functional, once it is predicted to gain under 4 meV more in the first or 8 meV in the second, and that gain is counted. One that runs out of steps may have up to 50 meV left. The size correction (after Kumagai and Oba) uses a static permittivity of 20 to 161 by axis.", "Where Zr has a partly filled d or f shell, its levels are less sure, since r²SCAN misplaces such a shell.", "O₂ is taken as no richer than at 1000 K and 1 bar, and all else is at 0 K.", "The remaining notes are on the crystal's structure and ground state.", "The gap in r²SCAN is typically 20 to 30% too narrow, by our tests.", "With spin–orbit coupling a gap in r²SCAN is usually too narrow, so it needn't be nearer the real one than the gap without."], "caution": "Some of these results are doubtful; see the notes after them.", "values": {"host_band_gap_eV": 3.47, "stable_charges": [2, 0], "further_charges_may_be_stable": true, "transition_levels": [{"charges": "+2/0", "above_valence_band_eV": 0.04, "below_conduction_band_eV": 3.44}], "formation_energy_with_fermi_level_at_valence_band_top_eV": {"+2": 0.23, "0": 0.3}, "formation_energy_with_fermi_level_in_mid_gap_eV": 0.3, "growth_for_these_energies": {"favours_the_defect": "most", "chemical_potentials_from_elements_at_0_K_eV": {"Zr": -6.24, "Ti": -5.23}, "in_equilibrium_with": ["the phases into which the crystal would decompose, in its place", "solid PbO from the Materials Project", "solid ZrO₂ from the Materials Project"]}}, "structure": {"cell": {"a": 5.646, "c": 4.324}, "sites": [["Pb", "2c", 0.5, 0, 0], ["Zr", "1a", 0, 0, 0.4384], ["Ti", "1b", 0.5, 0.5, 0.4486], ["O", "1a", 0, 0, 0.8948], ["O", "1b", 0.5, 0.5, 0.8516], ["O", "4d", 0.2584, 0.2584, 0.3537]], "relaxed_in": "r²SCAN", "starting_structure": "a calculated one from the Materials Project"}, "ground_state": {"method": "r²SCAN", "program": "our DFT code", "energy_above_hull_meV_per_atom": 21, "magnetic_order": "none"}, "notes_on_the_results": {"notes": ["Aligned by the mean electrostatic potential, HSE06's valence-band top lies 0.41 eV below r²SCAN's, and its conduction-band bottom 0.27 eV above r²SCAN's, whose gap is 2.79 eV with the supercell's settings. These values leave out spin–orbit coupling, which narrows the ground state's gap by 0.18 eV. Unless it is said below, a deep level stays put while those edges move, so its depth changes by that edge's shift.", "The level (+2/0) is where those two charges cross, but the charge +1 may be stable between them, since its electron might trap itself in so polar a crystal, and no distortion that would trap it was calculated. The charge of 0 may not be stable at all, since the state at a charge of +1 may lie lower.", "At a charge of 0, it has 5 O at 1.95 to 2.07 Å, where Ti had 5 O at 1.74 to 1.97 Å. At a charge of +2, it has 6 O at 1.95 to 2.14 Å, where Ti had 5 O at 1.74 to 1.97 Å, and lies 0.6 Å off the site, and one O atom has moved 1.3 Å off its site.", "These energies put the crystal 21 meV per atom above its competing phases of other formulas, which is within the functional's error, so it is taken as level with them, which narrows the chemical potentials' range or fixes them.", "These further numbers aren't settled. With a calculated band mass of 1.1 free-electron masses, a hydrogen-like model would bind the electron at a charge of +1 by under 0.01 eV.", "The level (+2/0) lies inside r²SCAN's own valence band, and would leave the gap if it moved with that edge to HSE06's. The level (+2/0) lies so near the valence-band top that the charge +2 may not be stable. An electron that might trap itself beside it wasn't sought. This Zr has no valence electron left to give once the defect's charge is 0, so at +2 the further holes are on the host's atoms, some of which may have formed a new bond. Only the nearest neighbours are listed, so longer bonds may be left out. In such a compound of Pb and Ti, HSE06's gap may be too wide as well as too narrow, and the levels' depths err with it. The edges' error also passes into the formation energies of charged states, and of those with a shallow or localised carrier."]}, "run_times": {"this_property": ["Our DFT code, r²SCAN single point (10 atoms, 72 k-points): 4 s on 4 vCPUs (AMD EPYC 9R45).", "Our DFT code, HSE06 single point with band energies (10 atoms, 64 k-points, bands at 2 k-points): 24 s on 16 vCPUs (Intel Xeon 6975P-C).", "Our DFT code, r²SCAN single point with band energies (10 atoms, 175 k-points, bands at 4 k-points): 6 s on 4 vCPUs (AMD EPYC).", "Our DFT code, r²SCAN DFPT Γ-point phonons, permittivity and Born charges with their ground state (10 atoms, 72 k-points, further k-points of its own for the field's response): 61 s on 4 vCPUs (Intel Xeon 6975P-C).", "Our DFT code, r²SCAN DFPT Γ-point phonons with their ground state (10 atoms, 250 k-points): 62 s on 4 vCPUs (Intel Xeon 6975P-C).", "pydefect, finite-size charge corrections, 20 runs: 2 to 12 s each on 4 vCPUs, summing to 81 s.", "Its runs, timed or not, include those on the perfect crystal, and any on an element, but not those behind its hull of competing phases."]}}